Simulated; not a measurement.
{"step": "CH3C(CH)N* + O* → CH3C(C)N* + OH*", "face": "Mo(321)", "about": "Part of a network of reactions for the thermal atomic layer deposition of Mo on itself. The slab was cut from the crystal at rev-vdW-DF2's lattice (a = 3.149 Å), and is 8.2 Å thick, with its lowest 45% of atoms held. It has narrow (110) terraces, between close-packed steps. In rev-vdW-DF2's tests of this slab with Cl, CO and an adatom, a finer k-mesh than the energies' moved an energy of adsorption by up to 0.02 eV (0.9%), a wider cell (where the site was the same) by 0.010 eV (0.5%), and more held layers by 0.007 eV (0.4%), where the percentages are of those energies' mean size.", "method": "Plane-wave PAW DFT in our DFT code. rev-vdW-DF2 made the structures and vibrations, from starts that learned potentials proposed, and r²SCAN+rVV10, optB88-vdW and RPBE are single points on those structures. optB88-vdW is close kin to rev-vdW-DF2, so their agreement shows little, and RPBE has no dispersion, so it binds large fragments too weakly. A star marks what is adsorbed. Each fragment is alone in its cell on a clean face, where a film that grows is crowded and rough. Energies are electronic, with no zero-point energy unless they say so. The slab is Mo66, with its lowest 30 atoms held, in a cell of 1.11 nm² by 25 Å, with a dipole correction. Its k-mesh is 2×2 shifted for structures and 3×3 for energies, which are extrapolated from a Gaussian smearing of 0.2 eV. Each energy had a search for lower electronic states. rev-vdW-DF2's also tested for a magnet, and the other methods have spin only where it found one. Wavenumbers are with the slab held still, so by the reduced mass the stretch of a bond to one of its atoms is too low, by up to about half where that atom is much the lighter. Reactants and products are each at their lowest found, and apart, from runs that aren't among those timed here. Atoms count as bonded within 1.22 times the sum of their covalent radii plus 0.1 Å, and hollows of different stacking aren't told apart.", "search": "The learned potential PET-MAD began 18 scans and 40 guesses with the bonds half made, and refined the lowest, which it also tried at 24 other places. Another learned potential climbed from 32 copies of the lowest tops. DFT tried 2 of the lowest paths, and a lower one may exist. Moves between sites and conformers are taken to be faster than the step. One calculator jumped between all these structures, which is the likely cause of any warning on its trajectory's energy.", "known_errors": ["Against 15 barriers of small molecules on Ru, Rh, Ir and NiAl, derived from measurements (three are those of functionals that match molecular beams, one of them RPBE), the mean absolute error was 0.41 eV (46% of the mean size) in rev-vdW-DF2, 0.50 (55%) in r²SCAN+rVV10, 0.35 (39%) in optB88-vdW and 0.16 (18%) in RPBE. On average rev-vdW-DF2 put the 7 from the gas 0.56 eV (77%) too low, the 5 splittings on the surface 0.29 eV (31%) too low and the 3 recombinations 0.28 eV (22%) too high. In rev-vdW-DF2, 29 differences between them of over 0.2 eV (0.87 on average) were 58% off, and 86% had the right sign. So rev-vdW-DF2 missed our pass mark (0.2 eV and 25%, with differences under 50% off and 85% right in sign). RPBE met it. Trends between faces are barely tested. No measured case had a halogen, a precursor or a large ligand, or was on Mo or a silicide.", "A random 162 steps were searched again on PET-MAD alone, about three times as hard and from another seed. In rev-vdW-DF2 its top was over 0.1 eV lower (about 14% of a typical barrier) in 24, and that much higher in 11. Only 10 of the lower ones were converged saddles that lead to the products, and those were at most 0.5 eV lower.", "As a test of the program alone, VASP made r²SCAN+rVV10 single points on the same structures for 1099 steps of smaller fragments without spin. Its barriers differed from our DFT code's by a mean 0.004 eV (0.6% of their mean size), and by at most 0.03."], "outcome": "The top is a saddle that was converged on DFT's forces, with a negative curvature along its mode. DFT relaxations from its two sides gave the structures before and after it. Those could stop at 0.05 eV/Å, so either may be a shelf and no true minimum.", "top_above_the_reactants_eV": {"rev-vdW-DF2": 1.34, "r²SCAN+rVV10": 1.4, "optB88-vdW": 1.46, "RPBE": 1.37, "range": "0.12 eV, 9% of their mean size (0.12 eV without RPBE)"}, "reaction_energy_eV": {"rev-vdW-DF2": 0.51, "r²SCAN+rVV10": 0.48, "optB88-vdW": 0.58, "RPBE": 0.3, "range": "0.28 eV, 60% of their mean size (0.10 eV without RPBE)", "signs": "agree"}, "rates": {"about": "By transition-state theory, at kT/h over the highest in free energy of the top and the two sides, with no tunnelling, diffusion or count of equivalent paths. Where two fragments meet, a constant is per site, and is to be multiplied by both coverages. The adsorbate's atoms vibrate harmonically on a rigid slab, with imaginary modes and those under 50 cm⁻¹ raised to that, which understates the entropy of what is loosely bound.", "°C": [200, 300, 400], "forward": {"rev-vdW-DF2_zero_point_change_to_the_top_eV": -0.15, "rev-vdW-DF2_prefactor_over_the_top_at_300_°C_per_s": "3.2e+12", "log10_rate_constant_per_s": {"rev-vdW-DF2": [-0.2, 2.0, 3.6], "r²SCAN+rVV10": [-0.9, 1.5, 3.2], "optB88-vdW": [-1.5, 1.0, 2.7], "RPBE": [-0.5, 1.8, 3.4], "range": [1.3, 1.0, 0.9], "range_without_RPBE": [1.3, 1.0, 0.9]}}, "backward": {"rev-vdW-DF2_zero_point_change_to_the_top_eV": -0.13, "rev-vdW-DF2_prefactor_over_the_top_at_300_°C_per_s": "2.3e+12", "log10_rate_constant_per_s": {"rev-vdW-DF2": [4.9, 6.2, 7.1], "r²SCAN+rVV10": [3.9, 5.4, 6.4], "optB88-vdW": [4.4, 5.8, 6.8], "RPBE": [2.3, 4.1, 5.3], "range": [2.6, 2.1, 1.8], "range_without_RPBE": [1.0, 0.8, 0.7]}}}, "in_rev-vdW-DF2": {"apart": {"CH3C(CH)N*": "C to 2 Mo; N to 3 Mo", "O*": "O to 3 Mo", "CH3C(C)N*": "C to 4 Mo; C to 1 Mo; N to 2 Mo", "OH*": "O to 2 Mo"}, "along_the_path": {"before": {"eV_against_the_top_on_the_structures_mesh": -1.23, "parting_C1–H2_Å": 1.1, "forming_H2–O9_Å": 2.44, "bonded": "C to 2 Mo; C to 1 Mo; N to 3 Mo; O to 2 Mo"}, "top": {"eV_against_the_top_on_the_structures_mesh": 0.0, "parting_C1–H2_Å": 1.52, "forming_H2–O9_Å": 1.18, "bonded": "C to 3 Mo; C to 1 Mo; N to 3 Mo; O to 2 Mo"}, "after": {"eV_against_the_top_on_the_structures_mesh": -0.27, "parting_C1–H2_Å": 2.75, "forming_H2–O9_Å": 0.98, "bonded": "C to 3 Mo; C to 1 Mo; N to 3 Mo; O to 2 Mo"}}, "at_the_top": {"bonds_to_the_slab_Å": {"C1–Mo(s)": [2.15, 2.18, 2.33], "C3–Mo(s)": [2.23], "N8–Mo(s)": [2.07, 2.16, 2.17], "O9–Mo(s)": [2.04, 2.06]}, "own_bonds_Å": {"C1–C3": 1.46, "C3–C4": 1.5, "C4–H5": 1.1, "C4–H6": 1.1, "C4–H7": 1.1, "C3–N8": 1.41, "H2–O9": 1.18}, "bader_charge_e": -2.34, "bader_charges_e": {"C1": -0.84, "H2": 0.46, "C3": 0.27, "C4": 0.03, "H5": 0.03, "H6": 0.02, "H7": 0.02, "N8": -1.22, "O9": -1.1}, "work_function_eV": {"clean": 4.45, "with_it": 4.41}, "d_band_centre_of_the_bonded_atoms_when_clean_eV": -0.18, "largest_move_of_a_slab_atom_Å": 0.17, "wavenumbers_cm-1": "1310i 95 137 177 249 300 304 341 385 436 498 526 572 687 816 915 990 1089 1118 1195 1248 1343 1413 1417 2929 2992 3028", "structure_Å": "C1 0.00 0.00 0.51; H2 -0.90 -1.08 1.10; C3 0.01 1.17 1.38; C4 -0.85 1.32 2.60; H5 -0.32 0.92 3.48; H6 -1.09 2.37 2.78; H7 -1.79 0.75 2.49; N8 0.88 2.22 1.03; O9 -1.65 -1.95 1.38; Mo(s) -1.16 -0.71 -1.39; Mo(s) 1.76 -0.27 -0.68; Mo(s) -0.24 1.76 -0.76; Mo(s) 0.71 4.16 0.08; Mo(s) 2.68 2.06 0.02; Mo(s) -3.19 -1.55 0.10; Mo(s) -1.15 -3.43 0.05"}}, "run_times": ["a search for a fragment's poses with the learned potential PET-MAD (74 atoms): 329 s on 16 vCPUs (AMD EPYC).", "a search for a step's saddles with the learned potential PET-MAD (75 atoms): 696 s on 16 vCPUs (AMD EPYC).", "rev-vdW-DF2 search for a saddle and its ends in our DFT code, with the learned potential PET-MAD choosing the steps (75 atoms): 1,887 s on 16 vCPUs (Intel Xeon).", "rev-vdW-DF2 relaxation of a slab in our DFT code (66 atoms): 29 s on 16 vCPUs (AMD EPYC).", "rev-vdW-DF2 single point on a slab in our DFT code, with a search for lower electronic states, 3 runs (66 to 75 atoms): 16 to 471 s each on 16 vCPUs (AMD EPYC, Intel Xeon).", "r²SCAN+rVV10 single point on a slab in our DFT code, with a search for lower electronic states, 2 runs (66 to 75 atoms): 117 to 311 s each on 16 vCPUs (AMD EPYC, Intel Xeon).", "optB88-vdW single point on a slab in our DFT code, with a search for lower electronic states, 2 runs (66 to 75 atoms): 36 to 130 s each on 16 vCPUs (AMD EPYC, Intel Xeon).", "RPBE single point on a slab in our DFT code, with a search for lower electronic states, 2 runs (66 to 75 atoms): 34 to 84 s each on 16 vCPUs (AMD EPYC, Intel Xeon).", "searches for saddles and their ends with a learned potential, and not DFT (75 atoms): 15 s on one shared H100.", "rev-vdW-DF2 force constants of an adsorbate by finite differences in our DFT code, 2 runs (75 atoms): 574 to 838 s each on 16 vCPUs (AMD EPYC, Intel Xeon)."]}